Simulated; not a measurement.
{"formula": "ZnH4C4O4", "space_group": "C2/c", "property": "infrared spectrum", "method": {"name": "r²SCAN, from the harmonic vibrations at Γ and the Born charges", "program": "dft", "known_error": "In our tests of r²SCAN on 200 measured infrared and Raman lines of 41 crystals, half of the frequencies were within 1.6% and nine in ten within 7%, soft ones worst, but no intensity was compared with a measurement."}, "notes": ["By symmetry, the optical modes are 19Ag + 20Bg, seen in Raman spectra alone; and 18Au + 18Bu, seen in infrared spectra alone.", "Only a few kinds of bond are examined in naming a mode's motion, so it may also stretch others.", "The lines are at their harmonic, transverse frequencies. Stability away from Γ wasn't calculated. Intensities are areas, averaged over directions and for a mole of the formula as it's written. A relative one has the largest as 100, and is null where symmetry forbids the line. Brackets give the direction of the field that is absorbed. Only the main shares of the kinetic energy are given.", "Harmonic stretches of bonds to H lie several per cent above the real ones.", "The remaining notes are on the crystal's structure and ground state.", "The gap in r²SCAN is typically 20 to 30% too narrow, by our tests."], "structure": {"cell": {"a": 7.09, "b": 6.622, "c": 11.725, "beta": 102.52}, "sites": [["Zn", "4e", 0, 0.0177, 0.25], ["H", "8f", 0.1194, 0.3564, 0.5914], ["H", "8f", 0.2145, 0.4969, 0.4932], ["C", "8f", 0.0985, 0.4966, 0.5412], ["C", "8f", 0.1338, 0.3322, 0.1278], ["O", "8f", 0.0071, 0.1955, 0.1185], ["O", "8f", 0.2133, 0.1728, 0.7929]], "relaxed_in": "r²SCAN", "starting_structure": "a measured one from the Crystallography Open Database"}, "values": {"infrared_active_lines": 36, "strongest_line_cm-1": 1540, "its_intensity_km_per_mol": 1670, "total_intensity_km_per_mol": 4222, "highest_polar_longitudinal_frequency_cm-1": 3096, "lines": [{"frequency_cm-1": 51, "symmetry": "Bg", "relative_intensity": null, "raman_active": true, "kinetic_energy": "O 48%, Zn 39%", "motion": "turns C₄H₄O₄ groups"}, {"frequency_cm-1": 82, "symmetry": "Bu (⊥ b)", "relative_intensity": 0, "raman_active": false, "kinetic_energy": "O 40%, C 39%", "motion": "shifts C₄H₄O₄ groups"}, {"frequency_cm-1": 88, "symmetry": "Au (∥ b)", "relative_intensity": 0, "raman_active": false, "kinetic_energy": "C 62%, O 15%"}, {"frequency_cm-1": 91, "symmetry": "Bg", "relative_intensity": null, "raman_active": true, "kinetic_energy": "Zn 51%, O 40%"}, {"frequency_cm-1": 95, "symmetry": "Ag", "relative_intensity": null, "raman_active": true, "kinetic_energy": "O 50%, Zn 41%"}, {"frequency_cm-1": 123, "symmetry": "Au (∥ b)", "relative_intensity": 0, "raman_active": false, "kinetic_energy": "O 91%", "motion": "bends C₄H₄O₄ groups"}, {"frequency_cm-1": 124, "symmetry": "Bu (⊥ b)", "relative_intensity": 0, "raman_active": false, "kinetic_energy": "O 54%, C 32%", "motion": "bends C₄H₄O₄ groups"}, {"frequency_cm-1": 129, "symmetry": "Ag", "relative_intensity": null, "raman_active": true, "kinetic_energy": "O 65%, Zn 22%", "motion": "turns C₄H₄O₄ groups"}, {"frequency_cm-1": 129, "symmetry": "Bg", "relative_intensity": null, "raman_active": true, "kinetic_energy": "O 70%", "motion": "turns C₄H₄O₄ groups"}, {"frequency_cm-1": 139, "symmetry": "Ag", "relative_intensity": null, "raman_active": true, "kinetic_energy": "H 50%, C 44%", "motion": "bends C₄H₄O₄ groups"}, {"frequency_cm-1": 145, "symmetry": "Bg", "relative_intensity": null, "raman_active": true, "kinetic_energy": "H 41%, C 29%, O 26%", "motion": "bends C₄H₄O₄ groups"}, {"frequency_cm-1": 147, "symmetry": "Bu (⊥ b)", "relative_intensity": 3, "raman_active": false, "kinetic_energy": "O 67%, C 15%", "motion": "bends C₄H₄O₄ groups"}, {"frequency_cm-1": 155, "symmetry": "Au (∥ b)", "relative_intensity": 0, "raman_active": false, "kinetic_energy": "C 51%, O 42%", "motion": "shifts C₄H₄O₄ groups"}, {"frequency_cm-1": 163, "symmetry": "Ag", "relative_intensity": null, "raman_active": true, "kinetic_energy": "O 84%", "motion": "turns C₄H₄O₄ groups"}, {"frequency_cm-1": 170, "symmetry": "Au (∥ b)", "relative_intensity": 2, "raman_active": false, "kinetic_energy": "O 64%, C 21%", "motion": "bends C₄H₄O₄ groups"}, {"frequency_cm-1": 175, "symmetry": "Bg", "relative_intensity": null, "raman_active": true, "kinetic_energy": "Zn 55%, O 37%"}, {"frequency_cm-1": 189, "symmetry": "Bu (⊥ b)", "relative_intensity": 2, "raman_active": false, "kinetic_energy": "Zn 37%, O 31%, C 28%"}, {"frequency_cm-1": 270, "symmetry": "Bu (⊥ b)", "relative_intensity": 6, "raman_active": false, "kinetic_energy": "O 35%, Zn 35%, C 27%", "motion": "shifts C₄H₄O₄ groups"}, {"frequency_cm-1": 295, "symmetry": "Bg", "relative_intensity": null, "raman_active": true, "kinetic_energy": "O 46%, Zn 33%, C 19%", "motion": "turns C₄H₄O₄ groups"}, {"frequency_cm-1": 302, "symmetry": "Au (∥ b)", "relative_intensity": 6, "raman_active": false, "kinetic_energy": "Zn 45%, O 31%, C 22%"}, {"frequency_cm-1": 307, "symmetry": "Ag", "relative_intensity": null, "raman_active": true, "kinetic_energy": "O 57%, Zn 29%", "motion": "turns C₄H₄O₄ groups"}, {"frequency_cm-1": 359, "symmetry": "Au (∥ b)", "relative_intensity": 0, "raman_active": false, "kinetic_energy": "O 71%, C 25%", "motion": "bends C₄H₄O₄ groups"}, {"frequency_cm-1": 360, "symmetry": "Bu (⊥ b)", "relative_intensity": 7, "raman_active": false, "kinetic_energy": "O 52%, Zn 23%, C 21%", "motion": "bends C₄H₄O₄ groups"}, {"frequency_cm-1": 396, "symmetry": "Ag", "relative_intensity": null, "raman_active": true, "kinetic_energy": "O 69%, C 25%", "motion": "bends C₄H₄O₄ groups"}, {"frequency_cm-1": 398, "symmetry": "Bg", "relative_intensity": null, "raman_active": true, "kinetic_energy": "O 66%, C 24%", "motion": "bends C₄H₄O₄ groups"}, {"frequency_cm-1": 474, "symmetry": "Ag", "relative_intensity": null, "raman_active": true, "kinetic_energy": "O 74%, C 20%", "motion": "bends C₄H₄O₄ groups"}, {"frequency_cm-1": 477, "symmetry": "Bg", "relative_intensity": null, "raman_active": true, "kinetic_energy": "O 72%, C 17%", "motion": "bends C₄H₄O₄ groups"}, {"frequency_cm-1": 563, "symmetry": "Bu (⊥ b)", "relative_intensity": 0, "raman_active": false, "kinetic_energy": "H 58%, C 30%", "motion": "bends C₄H₄O₄ groups"}, {"frequency_cm-1": 567, "symmetry": "Au (∥ b)", "relative_intensity": 0, "raman_active": false, "kinetic_energy": "H 58%, C 29%", "motion": "bends C₄H₄O₄ groups"}, {"frequency_cm-1": 581, "symmetry": "Bg", "relative_intensity": null, "raman_active": true, "kinetic_energy": "C 54%, H 28%, O 18%", "motion": "bends C₄H₄O₄ groups"}, {"frequency_cm-1": 585, "symmetry": "Ag", "relative_intensity": null, "raman_active": true, "kinetic_energy": "C 53%, H 28%, O 19%", "motion": "bends C₄H₄O₄ groups"}, {"frequency_cm-1": 599, "symmetry": "Au (∥ b)", "relative_intensity": 0, "raman_active": false, "kinetic_energy": "O 48%, C 38%", "motion": "bends C₄H₄O₄ groups"}, {"frequency_cm-1": 600, "symmetry": "Bu (⊥ b)", "relative_intensity": 2, "raman_active": false, "kinetic_energy": "O 49%, C 37%", "motion": "bends C₄H₄O₄ groups"}, {"frequency_cm-1": 708, "symmetry": "Bu (⊥ b)", "relative_intensity": 3, "raman_active": false, "kinetic_energy": "O 60%, C 35%", "motion": "bends C₄H₄O₄ groups"}, {"frequency_cm-1": 714, "symmetry": "Au (∥ b)", "relative_intensity": 6, "raman_active": false, "kinetic_energy": "O 61%, C 34%", "motion": "bends C₄H₄O₄ groups"}, {"frequency_cm-1": 776, "symmetry": "Bg", "relative_intensity": null, "raman_active": true, "kinetic_energy": "O 57%, C 34%", "motion": "bends C₄H₄O₄ groups"}, {"frequency_cm-1": 777, "symmetry": "Ag", "relative_intensity": null, "raman_active": true, "kinetic_energy": "O 56%, C 34%", "motion": "bends C₄H₄O₄ groups"}, {"frequency_cm-1": 803, "symmetry": "Bu (⊥ b)", "relative_intensity": 2, "raman_active": false, "kinetic_energy": "H 47%, C 47%", "motion": "bends C₄H₄O₄ groups"}, {"frequency_cm-1": 807, "symmetry": "Au (∥ b)", "relative_intensity": 0, "raman_active": false, "kinetic_energy": "H 47%, C 47%", "motion": "bends C₄H₄O₄ groups"}, {"frequency_cm-1": 964, "symmetry": "Bu (⊥ b)", "relative_intensity": 0, "raman_active": false, "kinetic_energy": "O 56%, C 36%", "motion": "stretches C–C"}, {"frequency_cm-1": 965, "symmetry": "Au (∥ b)", "relative_intensity": 0, "raman_active": false, "kinetic_energy": "O 56%, C 36%", "motion": "stretches C–C"}, {"frequency_cm-1": 976, "symmetry": "Ag", "relative_intensity": null, "raman_active": true, "kinetic_energy": "O 48%, C 39%", "motion": "stretches C–C"}, {"frequency_cm-1": 977, "symmetry": "Bg", "relative_intensity": null, "raman_active": true, "kinetic_energy": "O 48%, C 39%", "motion": "stretches C–C"}, {"frequency_cm-1": 1030, "symmetry": "Bg", "relative_intensity": null, "raman_active": true, "kinetic_energy": "C 66%, H 31%", "motion": "bends C₄H₄O₄ groups"}, {"frequency_cm-1": 1031, "symmetry": "Ag", "relative_intensity": null, "raman_active": true, "kinetic_energy": "C 66%, H 31%", "motion": "bends C₄H₄O₄ groups"}, {"frequency_cm-1": 1097, "symmetry": "Ag", "relative_intensity": null, "raman_active": true, "kinetic_energy": "C 72%, H 25%", "motion": "stretches C–C"}, {"frequency_cm-1": 1098, "symmetry": "Bg", "relative_intensity": null, "raman_active": true, "kinetic_energy": "C 72%, H 25%", "motion": "stretches C–C"}, {"frequency_cm-1": 1199, "symmetry": "Bu (⊥ b)", "relative_intensity": 0, "raman_active": false, "kinetic_energy": "H 80%, C 19%", "motion": "bends C₄H₄O₄ groups"}, {"frequency_cm-1": 1199, "symmetry": "Au (∥ b)", "relative_intensity": 0, "raman_active": false, "kinetic_energy": "H 80%, C 19%", "motion": "bends C₄H₄O₄ groups"}, {"frequency_cm-1": 1259, "symmetry": "Au (∥ b)", "relative_intensity": 0, "raman_active": false, "kinetic_energy": "H 70%, C 23%", "motion": "bends C₄H₄O₄ groups"}, {"frequency_cm-1": 1259, "symmetry": "Bu (⊥ b)", "relative_intensity": 7, "raman_active": false, "kinetic_energy": "H 70%, C 22%", "motion": "bends C₄H₄O₄ groups"}, {"frequency_cm-1": 1318, "symmetry": "Ag", "relative_intensity": null, "raman_active": true, "kinetic_energy": "H 90%", "motion": "bends C₄H₄O₄ groups"}, {"frequency_cm-1": 1320, "symmetry": "Bg", "relative_intensity": null, "raman_active": true, "kinetic_energy": "H 91%", "motion": "bends C₄H₄O₄ groups"}, {"frequency_cm-1": 1362, "symmetry": "Ag", "relative_intensity": null, "raman_active": true, "kinetic_energy": "H 54%, C 36%", "motion": "bends C₄H₄O₄ groups"}, {"frequency_cm-1": 1365, "symmetry": "Bg", "relative_intensity": null, "raman_active": true, "kinetic_energy": "H 55%, C 36%", "motion": "bends C₄H₄O₄ groups"}, {"frequency_cm-1": 1405, "symmetry": "Bu (⊥ b)", "relative_intensity": 12, "raman_active": false, "kinetic_energy": "H 58%, C 29%", "motion": "bends C₄H₄O₄ groups"}, {"frequency_cm-1": 1411, "symmetry": "Au (∥ b)", "relative_intensity": 22, "raman_active": false, "kinetic_energy": "H 73%, C 20%", "motion": "bends C₄H₄O₄ groups"}, {"frequency_cm-1": 1417, "symmetry": "Bg", "relative_intensity": null, "raman_active": true, "kinetic_energy": "H 70%, C 20%", "motion": "bends C₄H₄O₄ groups"}, {"frequency_cm-1": 1418, "symmetry": "Ag", "relative_intensity": null, "raman_active": true, "kinetic_energy": "H 72%, C 19%", "motion": "bends C₄H₄O₄ groups"}, {"frequency_cm-1": 1454, "symmetry": "Bu (⊥ b)", "relative_intensity": 29, "raman_active": false, "kinetic_energy": "C 46%, H 33%, O 21%", "motion": "stretches C–O symmetrically"}, {"frequency_cm-1": 1474, "symmetry": "Au (∥ b)", "relative_intensity": 7, "raman_active": false, "kinetic_energy": "C 56%, O 28%, H 16%", "motion": "stretches C–O symmetrically"}, {"frequency_cm-1": 1475, "symmetry": "Bg", "relative_intensity": null, "raman_active": true, "kinetic_energy": "C 57%, O 22%, H 21%", "motion": "stretches C–O symmetrically"}, {"frequency_cm-1": 1476, "symmetry": "Ag", "relative_intensity": null, "raman_active": true, "kinetic_energy": "C 59%, O 23%, H 18%", "motion": "stretches C–O symmetrically"}, {"frequency_cm-1": 1540, "symmetry": "Bu (⊥ b)", "relative_intensity": 100, "raman_active": false, "kinetic_energy": "C 69%, O 25%", "motion": "stretches C–O antisymmetrically"}, {"frequency_cm-1": 1550, "symmetry": "Au (∥ b)", "relative_intensity": 32, "raman_active": false, "kinetic_energy": "C 68%, O 25%", "motion": "stretches C–O antisymmetrically"}, {"frequency_cm-1": 1561, "symmetry": "Ag", "relative_intensity": null, "raman_active": true, "kinetic_energy": "C 67%, O 24%", "motion": "stretches C–O antisymmetrically"}, {"frequency_cm-1": 1564, "symmetry": "Bg", "relative_intensity": null, "raman_active": true, "kinetic_energy": "C 69%, O 25%", "motion": "stretches C–O antisymmetrically"}, {"frequency_cm-1": 3047, "symmetry": "Ag", "relative_intensity": null, "raman_active": true, "kinetic_energy": "H 94%", "motion": "stretches C–H symmetrically"}, {"frequency_cm-1": 3047, "symmetry": "Bg", "relative_intensity": null, "raman_active": true, "kinetic_energy": "H 94%", "motion": "stretches C–H symmetrically"}, {"frequency_cm-1": 3057, "symmetry": "Au (∥ b)", "relative_intensity": 0, "raman_active": false, "kinetic_energy": "H 94%", "motion": "stretches C–H symmetrically"}, {"frequency_cm-1": 3057, "symmetry": "Bu (⊥ b)", "relative_intensity": 0, "raman_active": false, "kinetic_energy": "H 94%", "motion": "stretches C–H symmetrically"}, {"frequency_cm-1": 3078, "symmetry": "Bg", "relative_intensity": null, "raman_active": true, "kinetic_energy": "H 91%", "motion": "stretches C–H antisymmetrically"}, {"frequency_cm-1": 3078, "symmetry": "Ag", "relative_intensity": null, "raman_active": true, "kinetic_energy": "H 91%", "motion": "stretches C–H antisymmetrically"}, {"frequency_cm-1": 3096, "symmetry": "Au (∥ b)", "relative_intensity": 0, "raman_active": false, "kinetic_energy": "H 91%", "motion": "stretches C–H antisymmetrically"}, {"frequency_cm-1": 3096, "symmetry": "Bu (⊥ b)", "relative_intensity": 0, "raman_active": false, "kinetic_energy": "H 91%", "motion": "stretches C–H antisymmetrically"}]}, "ground_state": {"method": "r²SCAN", "program": "dft", "energy_above_hull_meV_per_atom": 104, "magnetic_order": "none"}, "notes_on_the_results": {"notes": ["The Born charges, as means over directions and each element's atoms, are 2.16 for Zn, 0.06 for H, 0.78 for C and −1.38 for O. A line's dipole needn't follow from the mean Born charges, since their principal values run from −0.41 to 2.91 for C and from −2.57 to −0.58 for O."]}, "run_times": {"this_property": ["r²SCAN DFPT Γ-point phonons, permittivity and Born charges with their ground state (26 atoms, 48 k-points, further k-points of its own for the field's response): 35 s on 16 vCPUs (AMD EPYC)."]}}